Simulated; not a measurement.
{"material": "AlN with Ca on 25% of the cation sites and Zr on 25% of the cation sites, stress-free", "wanted": "its permittivity, stiffness and piezoelectric constants", "series": ["AlN with 12 X on cation sites and 12 Zr on cation sites, in a cell of 48 formula units, stress-free: the element X changes", "AlN with 12 Ca on cation sites and 12 X on cation sites, in a cell of 48 formula units, stress-free: the element X changes", "AlN with n Ca on cation sites and n Zr on cation sites, in a cell of 48 formula units, stress-free: the number n changes"], "method": "Plane-wave PAW DFT in our DFT code, at 0 K, in a neutral periodic cell of 48 formula units, Al24Ca12Zr12N48, with a smooth cutoff centred at 570 eV (510 in HSE06). Structures were searched with the learned potential PET-MAD, and relaxed on the forces of r²SCAN+rVV10. The cations are in one fixed quasi-random arrangement. The cell's a and c are relaxed, and it keeps its hexagonal shape. Values in r²SCAN, PBEsol, LDA and HSE06 are each relaxed again in that functional, on its own lattice. Gaps are between the last filled and the first empty level on four k-points that include Γ, after a search for lower electronic states. Optical permittivities and Born charges are by perturbation theory, on k-points that our DFT code refines. The ions' harmonic response, the stiffness and the Berry phases are by finite differences on the k-point (¼, ¼, ¼), and in HSE06 on those four points.", "definitions": "Permittivities are relative and at fixed strain, stiffnesses are at fixed field, and piezoelectric constants are the proper ones. All are those of one domain, with no part from moving walls, hopping defects or a change of phase. Axis 3 is c, from a cation to the anion that it bonds along c, and the tensors are averaged about it. d33f = e33/C33 and e31f = e31 − e33·C13/C33 are a clamped film's, kt² = e33²/(e33² + ε₀·ε33·C33), and the sound speed is the longitudinal one at open circuit. The effective polar frequency is that at which one vibration with all the Born charges' strength would give the ions' part of the permittivity. The shifts are means along axis 3, for a field or a strain along it, and linearity is tested only there. Coordinations are Hoppe's effective ones.", "known_errors": ["Mean errors of r²SCAN+rVV10 against measurements at room temperature, with marks that were set beforehand: undoped wurtzites' stiffness, 5% on 15 values (mark 10%); undoped wurtzites' piezoelectric constants, 17% on 6 values (mark 20%); undoped wurtzites' static permittivity, 8% on 5 values (mark 15%); AlScN's stiffness, 5% on 14 values (mark 10%) and 8% on 6 changes with doping (mark 50%); AlScN's piezoelectric constants e, 10% on 11 values (mark 20%) and 22% on 2 changes with doping (mark 50%); AlScN's piezoelectric constants d, 13% on 7 values (mark 30%); d33 in wurtzite alloys other than AlScN, 57% on 4 values (mark 30%), which misses; their gain in d33, 37% on 6 changes with doping (mark 50%); AlN alloys' coupling, 36% on 7 values (mark 30%) and 65% on 2 changes with doping (mark 50%), which misses; AlN alloys' sound speed, 6% on 5 values (mark 7%) and 20% on 3 changes with doping (mark 50%); AlN alloys' static permittivity, 19% on 8 values (mark 20%); wurtzites' optical permittivity, 12% on 11 values (mark 10%) and 37% on 5 changes with doping (mark 50%), which misses.", "For AlN and its alloys alone, the sizes were off by these amounts: static permittivity −35 to +15% (9 values); constants e −13 to +24% (14 values); constants d −22 to +28% (9 values); coupling −4 to +94% (7 values); stiffness −16 to +14% (19 values); optical permittivity −6 to −3% (3 values).", "Most alloys' measured values are films' or resonators', and laboratories differ by up to about half, so that error may not all be the method's. Strained films, GaN's piezoelectric constants and hosts other than AlN, GaN and ZnO weren't checked against measurements.", "Against denser k-meshes, in three alloys, the semilocal permittivities, stiffnesses and e33 moved by 0.2% at most, and the shears' e by under 2%.", "In 8 polar cells VASP, along our DFT code's patterns of shifts, differed on average by 12.6% in the ions' part of ε33, 1.2% in e33 and 0.3% in C33.", "In 12 nitride alloys, the standard deviation between two or three quasi-random arrangements was 0 to 8% in e33, 1 to 12% in d33f and 0 to 5% in ε33."], "phases": {"wurtzite": {"static_permittivity_33": {"r²SCAN+rVV10": 16.28, "r²SCAN": 15.71, "PBEsol": 17.48, "LDA": 18.12, "HSE06": 15.81}, "static_permittivity_11": {"r²SCAN+rVV10": 11.41, "r²SCAN": 11.29, "PBEsol": 11.9, "LDA": 11.92, "HSE06": 11.01}, "optical_permittivity_33": {"r²SCAN+rVV10": 5.59, "r²SCAN": 5.54, "PBEsol": 6.19, "LDA": 6.2, "HSE06": 5.23}, "optical_permittivity_11": {"r²SCAN+rVV10": 5.42, "r²SCAN": 5.37, "PBEsol": 5.95, "LDA": 5.96, "HSE06": 5.07}, "e33_C_per_m2": {"r²SCAN+rVV10": 2.88, "r²SCAN": 2.66, "PBEsol": 3.01, "LDA": 3.29, "HSE06": 2.78}, "e31_C_per_m2": {"r²SCAN+rVV10": -0.5, "r²SCAN": -0.54, "PBEsol": -0.53, "LDA": -0.52, "HSE06": -0.51}, "e15_C_per_m2": {"r²SCAN+rVV10": -0.3, "r²SCAN": -0.28, "PBEsol": -0.3, "LDA": -0.31, "HSE06": -0.27}, "d33_pm_per_V": {"r²SCAN+rVV10": 39.7, "r²SCAN": 35.5, "PBEsol": 52.9, "LDA": 59.4, "HSE06": 38.6}, "d31_pm_per_V": {"r²SCAN+rVV10": -13.2, "r²SCAN": -12.2, "PBEsol": -17.7, "LDA": -19.7, "HSE06": -12.9}, "d15_pm_per_V": {"r²SCAN+rVV10": -3.9, "r²SCAN": -3.7, "PBEsol": -4.1, "LDA": -4.0, "HSE06": -3.5}, "d33f_pm_per_V": {"r²SCAN+rVV10": 20.49, "r²SCAN": 18.27, "PBEsol": 23.91, "LDA": 25.89, "HSE06": 19.74}, "e31f_C_per_m2": {"r²SCAN+rVV10": -2.6, "r²SCAN": -2.42, "PBEsol": -3.0, "LDA": -3.31, "HSE06": -2.55}, "thickness_coupling_kt2_percent": {"r²SCAN+rVV10": 29.0, "r²SCAN": 25.9, "PBEsol": 31.7, "LDA": 34.7, "HSE06": 28.2}, "C33_GPa": {"r²SCAN+rVV10": 140, "r²SCAN": 145, "PBEsol": 126, "LDA": 127, "HSE06": 141}, "C11_GPa": {"r²SCAN+rVV10": 217, "r²SCAN": 220, "PBEsol": 212, "LDA": 217, "HSE06": 223}, "C12_GPa": {"r²SCAN+rVV10": 128, "r²SCAN": 126, "PBEsol": 127, "LDA": 133, "HSE06": 127}, "C13_GPa": {"r²SCAN+rVV10": 102, "r²SCAN": 103, "PBEsol": 103, "LDA": 108, "HSE06": 103}, "C44_GPa": {"r²SCAN+rVV10": 76, "r²SCAN": 75, "PBEsol": 73, "LDA": 78, "HSE06": 78}, "sound_speed_along_c_km_per_s": {"r²SCAN+rVV10": 7.18, "r²SCAN": 7.19, "PBEsol": 6.93, "LDA": 7.01, "HSE06": 7.17}, "gap_eV": {"r²SCAN+rVV10": 1.77, "r²SCAN": 1.82, "PBEsol": 1.44, "LDA": 1.35, "HSE06": 2.6}, "lattice_constants_A": {"r²SCAN+rVV10": [3.43, 5.135], "r²SCAN": [3.432, 5.165], "PBEsol": [3.434, 5.109], "LDA": [3.413, 5.028], "HSE06": [3.43, 5.147]}, "what_explains_them_in_r²SCAN+rVV10": {"c_over_a": 1.497, "mean_u": 0.4027, "least_and_most_buckling_of_a_column_A": [0.12, 0.76], "volume_per_cation_site_A3": 26.16, "density_g_per_cm3": 3.83, "by_element": {"Al": {"coordination": 3.9, "bond_A": 1.916, "bader_charge_e": 2.48, "born_charge_11_33_e": [2.69, 2.79], "shift_against_N_pm_per_MV_per_cm": 0.38, "shift_against_N_pm_per_percent_of_strain": 1.06}, "Ca": {"coordination": 4.1, "bond_A": 2.321, "bader_charge_e": 1.44, "born_charge_11_33_e": [2.2, 2.26], "shift_against_N_pm_per_MV_per_cm": 0.62, "shift_against_N_pm_per_percent_of_strain": 2.33}, "Zr": {"coordination": 3.8, "bond_A": 2.074, "bader_charge_e": 2.25, "born_charge_11_33_e": [3.8, 4.03], "shift_against_N_pm_per_MV_per_cm": 0.61, "shift_against_N_pm_per_percent_of_strain": 2.57}, "N": {"coordination": 3.2, "bond_A": 1.981, "bader_charge_e": -2.16, "born_charge_11_33_e": [-2.84, -2.97]}}, "largest_shear_stress_that_the_held_shape_leaves_GPa": 2.5, "effective_polar_frequency_11_33_per_cm": [506, 394], "ions'_part_of_the_permittivity_33": {"linear": 10.69, "between fields of ±1 MV/cm": 10.68}, "with_the_ions_clamped": {"e33_C_per_m2": -0.49, "C33_GPa": 320}, "ions'_part_of_e33_C_per_m2": {"linear": 3.37, "between strains of ±0.5%": 3.37}}}}, "changes": {"from": "AlN, stress-free", "the wurtzite phase's static permittivity along c": {"r²SCAN+rVV10": 7.13, "r²SCAN": 6.54, "PBEsol": 7.69, "LDA": 8.59, "HSE06": 6.66, "methods_agree_on_the_sign": "yes"}, "the wurtzite phase's e33, in C/m²": {"r²SCAN+rVV10": 1.37, "r²SCAN": 1.2, "PBEsol": 1.42, "LDA": 1.65, "HSE06": 1.25, "methods_agree_on_the_sign": "yes"}, "the wurtzite phase's d33 with its plane clamped, in pm/V": {"r²SCAN+rVV10": 16.57, "r²SCAN": 14.46, "PBEsol": 19.43, "LDA": 21.46, "HSE06": 15.72, "methods_agree_on_the_sign": "yes"}, "the wurtzite phase's thickness coupling kt², in %": {"r²SCAN+rVV10": 22.2, "r²SCAN": 19.5, "PBEsol": 24.1, "LDA": 26.8, "HSE06": 21.1, "methods_agree_on_the_sign": "yes"}, "the wurtzite phase's C33, in GPa": {"r²SCAN+rVV10": -244, "r²SCAN": -239, "PBEsol": -228, "LDA": -244, "HSE06": -240, "methods_agree_on_the_sign": "yes"}}, "r²SCAN+rVV10_structure_of_the_wurtzite_phase": {"cell_A": [[10.29, 0.0, 0.0], [0.0, 11.882, 0.0], [0.0, 0.0, 10.27]], "fractional_positions": {"Al": "0.9999 0.0035 0.0024; 0.1636 0.2390 0.9980; 0.9978 0.0177 0.5022; 0.1418 0.2586 0.5080; 0.9879 0.1772 0.7527; 0.1421 0.4055 0.7495; 0.9844 0.6574 0.2659; 0.9845 0.4931 0.5178; 0.9908 0.6567 0.7407; 0.3395 0.1824 0.2652; 0.5055 0.4158 0.2679; 0.5077 0.2581 0.5077; 0.5207 0.9234 0.2700; 0.5211 0.9211 0.7545; 0.8278 0.2483 0.9856; 0.6784 0.0003 0.5040; 0.8365 0.2463 0.5153; 0.6709 0.1686 0.7449; 0.8253 0.4109 0.7477; 0.6668 0.4908 0.9990; 0.8383 0.9107 0.2747; 0.6785 0.4941 0.5133; 0.8335 0.7391 0.5069; 0.6876 0.6546 0.7571", "Ca": "0.9890 0.1618 0.2311; 0.1575 0.4036 0.2363; 0.1708 0.9458 0.2360; 0.1594 0.9249 0.7486; 0.3568 0.0118 0.9890; 0.3481 0.0116 0.4917; 0.3290 0.1732 0.7231; 0.5064 0.4192 0.7372; 0.3232 0.4854 0.9952; 0.3170 0.6688 0.7476; 0.7076 0.0025 0.0042; 0.8438 0.7609 0.9962", "Zr": "0.9827 0.4958 0.9790; 0.1524 0.7555 0.0181; 0.1449 0.7555 0.4874; 0.5046 0.2577 0.9973; 0.5146 0.7474 0.9861; 0.3377 0.6667 0.2486; 0.3165 0.4789 0.4955; 0.5147 0.7485 0.5195; 0.6534 0.1561 0.2571; 0.8216 0.4107 0.2527; 0.6735 0.6651 0.2513; 0.8439 0.9193 0.7202", "N": "0.9600 0.9822 0.1775; 0.1882 0.2226 0.1786; 0.9893 0.1742 0.4534; 0.1322 0.4167 0.4582; 0.9865 0.0331 0.6799; 0.1268 0.2609 0.6896; 0.9933 0.1668 0.9487; 0.1334 0.3939 0.9441; 0.9679 0.5139 0.1842; 0.1475 0.7270 0.2259; 0.9757 0.6476 0.4499; 0.1408 0.9244 0.4613; 0.9859 0.4943 0.7083; 0.1282 0.7408 0.6795; 0.0150 0.6596 0.9236; 0.1589 0.9225 0.9875; 0.3911 0.0284 0.2422; 0.4948 0.2650 0.2117; 0.3268 0.2207 0.4537; 0.5237 0.4167 0.4570; 0.3636 0.9782 0.7154; 0.5290 0.2409 0.6813; 0.3306 0.2014 0.9409; 0.5180 0.4207 0.9574; 0.3542 0.5004 0.2405; 0.5107 0.7641 0.2051; 0.3346 0.6681 0.4623; 0.5397 0.9051 0.4535; 0.2958 0.4812 0.6920; 0.5360 0.7467 0.7178; 0.3279 0.6814 0.9900; 0.5368 0.9034 0.9358; 0.6810 0.9850 0.2319; 0.8025 0.2542 0.1734; 0.6756 0.1652 0.4542; 0.8302 0.4092 0.4575; 0.6693 0.0085 0.6909; 0.8285 0.2542 0.6999; 0.6746 0.1787 0.9309; 0.8145 0.4056 0.9386; 0.6554 0.4944 0.1943; 0.8399 0.7510 0.2278; 0.6780 0.6537 0.4531; 0.8395 0.9107 0.4672; 0.6956 0.5091 0.6902; 0.8351 0.7328 0.6928; 0.6751 0.6419 0.9476; 0.8788 0.9259 0.9066"}}, "run_times": ["one phase's search with PET-MAD, and its r²SCAN+rVV10 relaxations in our DFT code, 2 runs (96 atoms): 213 to 406 s each on 8 vCPUs (AMD EPYC).", "r²SCAN+rVV10 relaxations and responses to fields and strains, for 1 phase, in our DFT code (96 atoms): 104 s on one H200.", "the phases relaxed again in r²SCAN, in our DFT code, with steps from PET-MAD (96 atoms): 75 s on 8 vCPUs (AMD EPYC).", "r²SCAN relaxations and responses to fields and strains, for 1 phase, in our DFT code (96 atoms): 47 s on one H200.", "the phases relaxed again in PBEsol, in our DFT code, with steps from PET-MAD (96 atoms): 68 s on 8 vCPUs (AMD EPYC).", "PBEsol relaxations and responses to fields and strains, for 1 phase, in our DFT code (96 atoms): 52 s on one H200.", "the phases relaxed again in LDA, in our DFT code, with steps from PET-MAD (96 atoms): 85 s on 8 vCPUs (AMD EPYC).", "LDA relaxations and responses to fields and strains, for 1 phase, in our DFT code (96 atoms): 36 s on one H200.", "HSE06 relaxations and responses to fields and strains, for 1 phase, in our DFT code (96 atoms): 185 s on one H200."]}